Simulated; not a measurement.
{"formula": "Al16Si2B6O37", "space_group": "C2/m", "property": "Bader charges", "method": {"name": "r²SCAN, with Bader's analysis of the density", "program": "our DFT code", "known_error": "In our tests on over 100 crystals, our DFT code's and VASP's mean charges of an element differed by 0.01 e in the median, and by about 0.3 e at most, in perchlorates, where our DFT code's match a calculation with all the electrons."}, "notes": ["A Bader charge is not an oxidation state: in a salt it's usually smaller, and in an alloy it also counts how the atoms share the space.", "Our own script averages the atoms' charges, and gives any maximum of the density on a bond between two like atoms of a non-metal or metalloid to those atoms.", "The remaining notes are on the crystal's structure and ground state.", "The gap in r²SCAN is typically 20 to 30% too narrow, by our tests."], "structure": {"cell": {"a": 14.766, "b": 5.571, "c": 15.081, "beta": 92.12}, "sites": [["Al", "4e", 0.25, 0.25, 0], ["Al", "4f", 0.25, 0.25, 0.5], ["Al", "4i", 0.0709, 0, 0.5676], ["Al", "4i", 0.1773, 0, 0.8419], ["Al", "4i", 0.3103, 0, 0.6575], ["Al", "4i", 0.3683, 0, 0.8372], ["Al", "8j", 0.0038, 0.246, 0.7421], ["Si", "4i", 0.0746, 0, 0.0809], ["B", "4i", 0.1216, 0, 0.3821], ["B", "4i", 0.3647, 0, 0.1365], ["B", "4i", 0.3973, 0, 0.3982], ["O", "2a", 0, 0, 0], ["O", "4i", 0.0555, 0, 0.4504], ["O", "4i", 0.0703, 0, 0.298], ["O", "4i", 0.0753, 0, 0.7818], ["O", "4i", 0.1763, 0, 0.0422], ["O", "4i", 0.1975, 0, 0.5619], ["O", "4i", 0.2652, 0, 0.7667], ["O", "4i", 0.2958, 0, 0.9335], ["O", "4i", 0.3318, 0, 0.4593], ["O", "4i", 0.4236, 0, 0.2073], ["O", "4i", 0.4236, 0, 0.722], ["O", "8j", 0.0642, 0.239, 0.141], ["O", "8j", 0.0673, 0.2847, 0.6328], ["O", "8j", 0.1674, 0.2878, 0.8998], ["O", "8j", 0.1796, 0.2154, 0.3936]], "relaxed_in": "r²SCAN", "starting_structure": "a calculated one from the Open Quantum Materials Database"}, "values": {"mean_charges_e": {"Al": 2.59, "Si": 3.35, "B": 2.44, "O": -1.7}, "mean_basin_volumes_Å3": {"Al": 3.3, "Si": 2.7, "B": 1.5, "O": 14.6}}, "ground_state": {"method": "r²SCAN", "program": "our DFT code", "energy_above_hull_meV_per_atom": 0, "magnetic_order": "none"}, "notes_on_the_results": {"notes": ["The basins leave out 2% of the cell, where the density is under 0.001 electrons per bohr³."]}, "run_times": {"this_property": ["Our DFT code, r²SCAN single point with Bader charges (61 atoms, 80 k-points): 58 s on 16 vCPUs (AMD EPYC)."]}}